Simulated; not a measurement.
{"reaction": "AlH2(nPr) → AlH2 + nPr", "what": "Loss of nPr from dihydrido(propyl)aluminium as a radical, in the gas", "ligands": {"nPr": "propyl"}, "about": "Each species is calculated as one uncharged molecule in vacuum, in its lowest form found, whatever its form in a real solid, liquid or vapour. Molecules are chosen to fill series, and some have never been made.", "series": ["Loss of nPr from MH2(nPr) as a radical, in the gas", "Loss of X from AlH2X as a radical, in the gas", "Loss of nPr from Al(nPr)Z2 as a radical, in the gas"], "method": {"program": "The DFT code, in Gaussian basis sets, with all electrons and scalar relativity (X2C).", "structures": "Shapes, conformers and spins were searched with the learned potential OrbMol-v2. The lowest few of each spin were then relaxed in PBE0-D3(BJ), which also gave the harmonic vibrations. That used x2c-TZVPPall on C and H, and the energies' basis on other atoms.", "energies": "Single points on those structures, each with a search for lower electronic states, in x2c-TZVPPall (quadruple zeta from K on) with added diffuse functions, and with no counterpoise correction. Open shells are unrestricted, and so is a singlet where that lowers it. Each species has the spin that is lowest in ωB97M-V, which is the main method. ωB97M(2) is a double hybrid.", "CCSD(T)": "On restricted Hartree–Fock orbitals, in x2c-TZVPPall, plus MP2's change on going to x2c-QZVPPall with added diffuse functions. Hf to Hg instead have cc-pwCVTZ-PP and cc-pwCVQZ-PP, with core potentials. The valence is correlated, with any shells just under it, and the rest is frozen. It isn't extrapolated to a complete basis.", "thermal_terms": "An ideal gas at 1 bar, of rigid rotors with PBE0-D3(BJ)'s unscaled harmonic vibrations. The entropy of modes under about 100 cm⁻¹ is damped by Grimme's formula. Only one conformer counts, so entropies and free energies of floppy molecules are rough. All the methods share these terms, and the spin–orbit shift.", "charges_and_bond_orders": "Intrinsic charges and spin populations come from the DFT code's own form of intrinsic atomic orbitals, and bond orders are Wiberg–Mayer indices in similar orbitals.", "spin_orbit_coupling": "Only degenerate radicals' first-order lowering is counted, from their PBE0 orbitals, or for a free atom from the DFT code's built-in PBE atom."}, "check_against_measurements": "This reaction counts as unchecked, as the check had too few cases like it. On 36 measured main-group bond enthalpies (nearly all to H, halogens or alkyls, and none of them to Ga or In), ωB97M-V is off by a mean of 10 kJ/mol (3.1%), and passes the marks that were set beforehand.", "check_of_the_search": "Of 139 random reactions that were searched again, with 2.5 times the effort and other random starts, 0 of 263 species and 2 of 32 saddles came out over 4 kJ/mol lower. The largest fall in a barrier was 41 kJ/mol (13%). The reaction enthalpies moved by a mean of 0.1 kJ/mol (0.04%). That leaves out 1 whose repeat hadn't ended.", "products_less_reactants": {"enthalpy_at_298_K_kJ_per_mol": {"ωB97M-V": 331.9, "PBE0-D3(BJ)": 307.5, "r²SCAN-D4": 294.3, "ωB97M(2)": 329.2, "CCSD(T)": 322.5}, "agreement": "The 5 values agree on its sign. They span 38 kJ/mol, or 11% of ωB97M-V's.", "its_parts_kJ_per_mol": {"ωB97M-V electronic energy": 346.1, "spin–orbit shift": 0.0, "PBE0-D3(BJ) zero-point energy": -19.3, "heating to 298 K": 5.1}, "PBE0-D3(BJ)_entropy_at_298_K_J_per_mol_K": 164, "ωB97M-V_Gibbs_energy_at_1_bar_kJ_per_mol": {"298 K": 283, "500 K": 249, "700 K": 216}, "D3(BJ)_dispersion's_part_of_PBE0's_value_kJ_per_mol": 7.0}, "the_broken_bond_in_PBE0-D3(BJ)": {"ligand": "nPr", "distances_Å": {"Al–C": 1.959}, "bond_order": 0.84, "relaxed_force_constant_N_per_m": 220, "ligand's_intrinsic_charge_e": -0.35, "ligand's_Bader_charge_e": -0.74, "electronic_energy_to_part_the_unrelaxed_fragments_kJ_per_mol": 359, "their_relaxation_afterwards_kJ_per_mol": {"the rest": 0, "the ligand": -38}}, "ceilings_on_the_rate": {"method": "A rough ceiling, as no path was searched: the equilibrium constant, times the rate at which the two products would rejoin if every collision of hard spheres 5 Å across did so, and at most kT/h. A barrier to rejoining, a change of spin or the need to line up makes the real rate lower, perhaps by powers of ten. It's the forward rate alone, in the high-pressure limit, so a small molecule at a reactor's pressure can be far slower, and a surface far faster. The rates aren't checked against measurements, and an error of 10 kJ/mol changes one 8-fold at 300 °C. The methods share their entropies, whose error can be tenfold too, and isn't in the spread.", "200 °C": {"log10_of_the_rate_per_s": {"ωB97M-V": -18.1, "PBE0-D3(BJ)": -15.4, "r²SCAN-D4": -13.9, "ωB97M(2)": -17.8, "CCSD(T)": -17.0}, "spread_across_methods_in_powers_of_ten": 4.2, "in_ωB97M-V": {"set_by": "the products' parting", "ΔH_kJ_per_mol": 332, "log10_of_the_prefactor_of_exp(−ΔH/RT)_per_s": 18.6}}, "300 °C": {"log10_of_the_rate_per_s": {"ωB97M-V": -11.7, "PBE0-D3(BJ)": -9.5, "r²SCAN-D4": -8.3, "ωB97M(2)": -11.4, "CCSD(T)": -10.8}, "spread_across_methods_in_powers_of_ten": 3.4, "in_ωB97M-V": {"set_by": "the products' parting", "ΔH_kJ_per_mol": 331, "log10_of_the_prefactor_of_exp(−ΔH/RT)_per_s": 18.5}}, "400 °C": {"log10_of_the_rate_per_s": {"ωB97M-V": -7.2, "PBE0-D3(BJ)": -5.3, "r²SCAN-D4": -4.3, "ωB97M(2)": -7.0, "CCSD(T)": -6.5}, "spread_across_methods_in_powers_of_ten": 2.9, "in_ωB97M-V": {"set_by": "the products' parting", "ΔH_kJ_per_mol": 330, "log10_of_the_prefactor_of_exp(−ΔH/RT)_per_s": 18.4}}}, "species": [{"species": "AlH2(nPr)", "name": "dihydrido(propyl)aluminium", "formula": "C3H9Al", "spin": "singlet", "starts_relaxed": {"by the learned potential": 32, "by DFT, until clearly higher": 3}, "in_PBE0-D3(BJ)": {"bonds_to_the_centre": [{"ligand": "H", "count": 2, "distances_Å": {"Al–H": 1.589}, "bond_order": 0.92, "relaxed_force_constant_N_per_m": 207, "ligand's_intrinsic_charge_e": -0.23}, {"ligand": "nPr", "count": 1, "distances_Å": {"Al–C": 1.959}, "bond_order": 0.84, "relaxed_force_constant_N_per_m": 220, "ligand's_intrinsic_charge_e": -0.35}], "angles_degrees": {"C–Al–H": [120, 121], "H–Al–H": [119]}, "centre's_charge_e": {"intrinsic": 0.82, "Bader": 2.24}, "dipole_moment_D": 0.94, "highest_filled_level_eV": -7.5, "orbital_gap_eV": 6.2, "zero_point_energy_kJ_per_mol": 277.4, "entropy_at_298_K_J_per_mol_K": 337, "strongest_harmonic_infrared_bands_[cm⁻¹,km/mol]": [[505, 60], [688, 166], [785, 248], [1892, 167], [1901, 260]], "atoms_Å": "Al 0.000 0.000 0.000; H -1.342 -0.379 0.763; H 0.623 -1.043 -1.028; C 3.193 0.909 0.677; C 2.313 1.828 -0.153; C 0.845 1.748 0.261; H 2.895 -0.138 0.555; H 3.120 1.152 1.740; H 4.244 0.980 0.390; H 2.416 1.563 -1.211; H 2.683 2.855 -0.064; H 0.730 2.049 1.310; H 0.246 2.477 -0.304"}}, {"species": "AlH2", "name": "aluminium dihydride", "formula": "H2Al", "spin": "doublet", "⟨S²⟩_in_ωB97M-V": 0.751, "starts_relaxed": {"by the learned potential": 8, "by DFT, until clearly higher": 3}, "in_PBE0-D3(BJ)": {"bonds_to_the_centre": [{"ligand": "H", "count": 2, "distances_Å": {"Al–H": 1.601}, "bond_order": 0.94, "relaxed_force_constant_N_per_m": 193, "ligand's_intrinsic_charge_e": -0.22}], "angles_degrees": {"H–Al–H": [118]}, "centre's_charge_e": {"intrinsic": 0.43, "Bader": 1.45}, "centre's_intrinsic_spin_population": 0.88, "dipole_moment_D": 0.42, "highest_filled_level_eV": -5.61, "orbital_gap_eV": 3.4, "zero_point_energy_kJ_per_mol": 26.5, "entropy_at_298_K_J_per_mol_K": 214, "strongest_harmonic_infrared_bands_[cm⁻¹,km/mol]": [[760, 200], [1815, 93], [1857, 324]], "atoms_Å": "Al 0.000 0.000 0.000; H -0.313 0.909 1.281; H 1.532 -0.259 -0.386"}}, {"species": "nPr", "name": "propyl radical", "formula": "C3H7", "smiles": "[CH2]CC", "spin": "doublet", "⟨S²⟩_in_ωB97M-V": 0.753}], "run_times": ["search over shapes, conformers and spins, with the learned potential OrbMol-v2, 3 runs (3 to 13 atoms): 13 to 54 s each on 4 vCPUs (AMD EPYC).", "PBE0-D3(BJ) relaxations and vibrations, in the DFT code, 3 runs (3 to 13 atoms): 15 to 122 s each on 4 vCPUs (AMD EPYC).", "single points in four functionals, with PBE0's charges and bond orders, in the DFT code, 3 runs (3 to 13 atoms): 10 to 82 s each on 4 vCPUs (AMD EPYC).", "CCSD(T) in a triple-zeta basis, and MP2 in a quadruple-zeta one, in the DFT code (13 atoms): 21 s on 16 vCPUs (AMD EPYC).", "CCSD(T) in a triple-zeta basis, and MP2 in a quadruple-zeta one, in the DFT code (3 atoms): 10 s on 4 vCPUs (AMD EPYC).", "CCSD(T) in a triple-zeta basis, and MP2 in a quadruple-zeta one, in the DFT code (10 atoms): 22 s on 8 vCPUs (AMD EPYC).", "PBE0-D3(BJ) single points of the two unrelaxed fragments, in the DFT code (3 atoms): 8 s on 4 vCPUs (AMD EPYC)."]}